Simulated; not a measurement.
{"formula": "Co2WAl", "space_group": "P4/mmm", "property": "optical response and colour of a metal", "method": {"name": "r²SCAN", "program": "dft", "known_error": "In our tests on 21 metals, its reflectance near 633 nm missed the measured one by 4 percentage points in the median, but by 19 to 28 in copper, TiN and AuAl₂, and in an earlier test by 38 in VN."}, "notes": ["The spectrum is that of independent particles, without local fields or spin–orbit coupling. The free electrons' damping isn't calculated, but taken as 0.1 eV. The transitions between bands are smeared by 0.1 eV, and their lifetimes, which would smooth peaks and dips, are left out.", "A reflectance is a flat surface's at normal incidence, and the colour is that of its mirror reflection in daylight. They and ε are means over polarisations. The film is free-standing and has that mean ε, and the sunlight is AM1.5G. The sphere is far smaller than the wavelength, and a value for a range is a mean over photon energy. The dip is the lowest clear local minimum from 390 to 750 nm, and its place is only rough.", "These are the figures of the magnetic order that is given, and can change much with that order. The plasma energy and colour can be far off if the moments are false.", "The lowest plasmon is taken as the first energy at which ε₁ rises through zero with an ε₂ under 2, or under 5 if that zero is sharp. The strongest peak of energy loss can lie far higher. Over 8 eV ε₁ often grazes zero, so the plasmon can be many eV wide, and another zero could have counted. Its energy hasn't been tested against measurement.", "The remaining notes are on the crystal's structure and ground state.", "r²SCAN puts the magnetic metals Cr, Fe and Co too low in energy beside many of their compounds, so one that has been made can seem unstable, most of all where that element is among its competing phases.", "r²SCAN can give a metal moments that are too large, or that the real one lacks, and can choose the wrong order."], "values": {"unscreened_plasma_energy_of_free_electrons_eV": 4.6, "least_unscreened_plasma_energy_over_polarisations_eV": 3.83, "polarisation_of_plasmon_and_onset": "across c", "lowest_plasmon_eV": 21.79, "interband_onset_eV": null, "reflectance_percent": {"450 nm": 48, "550 nm": 50, "633 nm": 54, "650 nm": 53}, "permittivity_at_633_nm": {"ε1": 3.8, "ε2": 24}, "dip_in_reflectance": {"wavelength_nm": 450, "reflectance_percent": 48}, "interband_ε2": {"0.5 eV": 25, "0.75 eV": 24, "1 eV": 35, "1.25 eV": 31, "1.5 eV": 29, "2 eV": 23, "3 eV": 18, "5 eV": 13}, "colour_CIELAB": {"L*": 77, "a*": 1, "b*": 2, "C*": 3}, "sunlight_absorbed_by_an_opaque_piece_percent": 44, "daylight_through_a_10_nm_film_percent": 22, "width_of_hyperbolic_range_eV": 0.0, "absorption_of_a_small_sphere_in_water_um2_per_um3": {"400 to 700 nm": 11, "700 to 1350 nm": 4.5}, "mean_interband_ε2_from_800_to_2500_nm": 29}, "structure": {"cell": {"a": 2.757, "c": 6.514}, "sites": [["Co", "2g", 0, 0, 0.267], ["W", "1c", 0.5, 0.5, 0], ["Al", "1d", 0.5, 0.5, 0.5]], "relaxed_in": "r²SCAN", "starting_structure": "a calculated one from the Alexandria database"}, "ground_state": {"method": "r²SCAN", "program": "dft", "energy_above_hull_meV_per_atom": 65, "magnetic_order": "antiferromagnetic"}, "notes_on_the_results": {"notes": ["The free electrons' plasma energy is 4.60 eV (4.9 across c and 3.8 along c). The plasmon is given for light polarised across c, where the crystal conducts best. That polarisation's ε₁ first rises through zero at 0.82 eV, but with an ε₂ of 27 that is too damped to count as a plasmon. The lowest zero that is sharp, or has little loss, is the plasmon at 21.79 eV.", "Up to 8 eV, the mean ε₂ of the transitions between bands has a local peak of 34 at 1.1 eV. For light polarised across c, the ε₂ of the transitions between bands is already over 1 at 0.3 eV, the lowest energy that is looked at, so no onset is given. A clear window, in which it stays under 1 just above the plasmon, is looked for only where the plasmon lies under 5 eV.", "At 633 nm, depending on the polarisation, it reflects 56% across c and 49% along c, a contrast of 7 points.", "The absorption of a small sphere of it in water has no strong, clear peak between 0.5 and 5 eV, but rises to 39 μm² per μm³ by 5 eV. The sphere's plasmon needs ε₁ near −3.5 and a small ε₂.", "From 3.43 eV to 3.80 eV, ε₁ is negative for one polarisation and positive for another, and that is the widest of several such stretches. But to count as hyperbolic it has to be larger in size than ε₂ in both, and no such range is 0.05 eV wide. Within that stretch it comes nearest at 3.56 eV, where ε is −0.59 + 16i across c and 1.4 + 19i along c."]}, "run_times": {"this_property": ["r²SCAN single point with independent-particle optics (8 atoms, 972 k-points, 486-point k-mesh for the optics, 115 bands, k·p interpolation between the k-points, spin-polarised): 2.2 min on 4 vCPUs (AMD EPYC)."]}}